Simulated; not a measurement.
{"formula": "HfTiMnRh", "space_group": "P4mm", "property": "Bader charges", "method": {"name": "r²SCAN, with Bader's analysis of the density", "program": "our DFT code", "known_error": "In our tests on over 100 crystals, our DFT code's and VASP's mean charges of an element differed by 0.01 e in the median, and by about 0.3 e at most, in perchlorates, where our DFT code's match a calculation with all the electrons."}, "notes": ["A Bader charge is not an oxidation state: in a salt it's usually smaller, and in an alloy it also counts how the atoms share the space.", "Our own script averages the atoms' charges, and gives any maximum of the density on a bond between two like atoms of a non-metal or metalloid to those atoms.", "Electrons between the atoms, as in an electride, count as an atom's unless the density has a maximum there.", "The values leave out spin–orbit coupling."], "structure": {"cell": {"a": 3.102, "c": 6.248}, "sites": [["Hf", "1a", 0, 0, 0], ["Ti", "1a", 0, 0, 0.4725], ["Mn", "1b", 0.5, 0.5, 0.2517], ["Rh", "1b", 0.5, 0.5, 0.7274]], "relaxed_in": "r²SCAN", "starting_structure": "a calculated one from the Alexandria database"}, "values": {"mean_charges_e": {"Hf": 1.34, "Ti": 1.31, "Mn": -1.14, "Rh": -1.51}, "mean_basin_volumes_Å3": {"Hf": 13.3, "Ti": 9.9, "Mn": 16.5, "Rh": 20.4}}, "ground_state": {"method": "r²SCAN", "program": "our DFT code", "energy_above_hull_meV_per_atom": 31, "magnetic_order": "none"}, "run_times": {"this_property": ["Our DFT code, r²SCAN single point with Bader charges (4 atoms, 3,388 k-points): 33 s on 4 vCPUs (AMD EPYC)."]}}